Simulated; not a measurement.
{"formula": "Nb5Ni4P4", "space_group": "I4/m", "property": "surface energy and work function", "of": {"face": "(1 0 0)", "termination": "P, with Nb at 0.66 Å beneath it as cut"}, "method": {"name": "r²SCAN on a slab", "program": "dft", "known_error": "In our r²SCAN tests, work functions were 0.2 eV too low on average and up to 0.7 (37 faces of 16 crystals), and five elements' mean surface energies within 21% of measurement; compounds' are untested."}, "notes": ["The slab has no spin, so any moment that Ni would take up at the face is left out.", "The surface stress is rough: in our test on one face of a metal, it went from 0.8 to 1.9 N/m with the mesh and the thickness.", "The cut isn't flat, but goes round some atoms.", "The cut breaks 22.9 Nb–Ni (2.80 to 2.89 Å), 17.2 Ni–P (2.20 to 2.25 Å), 11.5 Nb–Nb (3.14 Å) and 11.5 Nb–P (2.71 Å) bonds per nm², for the two new faces together.", "The slab is bare and stoichiometric. A learned potential (PET-OMat) chose its cut and starting positions, from which r²SCAN relaxed it. A reconstruction may have been missed, and no other thickness was tried."], "structure": {"cell": {"a": 9.93, "c": 3.511}, "sites": [["Nb", "2a", 0, 0, 0], ["Nb", "8h", 0.3054, 0.3689, 0], ["Ni", "8h", 0.1097, 0.5845, 0], ["P", "8h", 0.0551, 0.2607, 0]], "relaxed_in": "r²SCAN", "starting_structure": "a calculated one from the Materials Project", "slab": {"atoms": 39, "thickness_A": 14.9, "surface_cell": {"a": 3.51, "b": 9.93, "gamma": 90.0}}}, "values": {"surface_energy_J_per_m2": 2.42, "work_function_eV": 4.33, "tensile_surface_stress_averaged_over_directions_N_per_m": 3.0, "outer_atoms_move_out_from_slab_middle_A": {"P": -0.05}}, "ground_state": {"method": "r²SCAN", "program": "dft", "energy_above_hull_meV_per_atom": 0, "magnetic_order": "none"}, "run_times": {"this_property": ["The learned potential PET-OMat, first guess at the structure, which DFT may not use (13 atoms): 8 s on 4 vCPUs (AMD EPYC).", "The learned potential PET-OMat, screening and relaxations of candidate slabs, 4 runs (at most 112 atoms): from 26 s (1 face) to 3.7 min (15 faces) on 16 vCPUs, summing to 6.2 min.", "r²SCAN relaxation in a fixed cell, 2 runs (cell with vacuum): 50 s (26 atoms, 55 k-points, 5 steps) and 73 s (78 atoms, 16 k-points, 6 steps) on 16 vCPUs (AMD EPYC).", "r²SCAN single point, 2 runs (cell with vacuum): 52 s (26 atoms, 128 k-points) and 93 s (78 atoms, 36 k-points) on 16 vCPUs (AMD EPYC).", "r²SCAN single point, 3 runs: from 96 s (13 atoms, 1,344 k-points) to 3.4 min (13 atoms, 1,280 k-points) on 4 vCPUs, summing to 7.0 min.", "r²SCAN single point (13 atoms, 1,332 k-points): 93 s on 16 vCPUs (AMD EPYC).", "r²SCAN relaxation in a fixed cell (39 atoms, 44 k-points, cell with vacuum, 5 steps): 66 s on 16 vCPUs (AMD EPYC).", "Together these used 4.0 vCPU-hours.", "These runs were for 3 cuts of its faces together."]}}